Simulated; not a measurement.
{"formula": "Sr2Pd2Pt", "space_group": "C2/c", "property": "optical response and colour of a metal", "method": {"name": "r²SCAN", "program": "dft", "known_error": "In our tests on 21 metals, its reflectance near 633 nm missed the measured one by 4 percentage points in the median, but by 19 to 28 in copper, TiN and AuAl₂, and in an earlier test by 38 in VN."}, "notes": ["The spectrum is that of independent particles, without local fields or spin–orbit coupling. The free electrons' damping isn't calculated, but taken as 0.1 eV. The transitions between bands are smeared by 0.1 eV, and their lifetimes, which would smooth peaks and dips, are left out.", "A reflectance is a flat surface's at normal incidence, and the colour is that of its mirror reflection in daylight. They and ε are means over polarisations. The film is free-standing and has that mean ε, and the sunlight is AM1.5G. The sphere is far smaller than the wavelength, and a value for a range is a mean over photon energy.", "The lowest plasmon is taken as the first energy at which ε₁ rises through zero with an ε₂ under 2, or under 5 if that zero is sharp. The strongest peak of energy loss can lie far higher."], "values": {"unscreened_plasma_energy_of_free_electrons_eV": 2.52, "least_unscreened_plasma_energy_over_polarisations_eV": 2.12, "polarisation_of_plasmon_and_onset": "in the direction in which the crystal conducts best", "lowest_plasmon_eV": 6.78, "interband_onset_eV": null, "reflectance_percent": {"450 nm": 46, "550 nm": 45, "633 nm": 47, "650 nm": 46}, "permittivity_at_633_nm": {"ε1": 1.7, "ε2": 15}, "interband_ε2": {"0.5 eV": 40, "0.75 eV": 24, "1 eV": 23, "1.25 eV": 20, "1.5 eV": 18, "2 eV": 14, "3 eV": 11, "5 eV": 6.5}, "colour_CIELAB": {"L*": 73, "a*": 1, "b*": 0, "C*": 1}, "sunlight_absorbed_by_an_opaque_piece_percent": 51, "daylight_through_a_10_nm_film_percent": 33, "width_of_hyperbolic_range_eV": 0.0, "absorption_of_a_small_sphere_in_water_um2_per_um3": {"400 to 700 nm": 18, "700 to 1350 nm": 6.6}, "mean_interband_ε2_from_800_to_2500_nm": 24}, "structure": {"cell": {"a": 9.655, "b": 5.755, "c": 8.528, "beta": 103.65}, "sites": [["Sr", "8f", 0.1509, 0.1343, 0.1532], ["Pd", "8f", 0.1268, 0.3731, 0.5014], ["Pt", "4e", 0, 0.6588, 0.25]], "relaxed_in": "r²SCAN", "starting_structure": "a calculated one from the Alexandria database"}, "ground_state": {"method": "r²SCAN", "program": "dft", "energy_above_hull_meV_per_atom": 65, "magnetic_order": "none"}, "notes_on_the_results": {"notes": ["The free electrons' plasma energy is 2.52 eV (3.1 at 35° from c, 2.2 along b and 2.1 at 49° from a). The plasmon is given for light polarised in the direction in which the crystal conducts best. That polarisation's ε₁ first rises through zero at 1.26 eV, but with an ε₂ of 22 that is too damped to count as a plasmon. The lowest zero that is sharp, or has little loss, is the plasmon at 6.78 eV.", "For light polarised in the direction in which the crystal conducts best, the ε₂ of the transitions between bands is already over 1 at 0.3 eV, the lowest energy that is looked at, so no onset is given. A clear window, in which it stays under 1 just above the plasmon, is looked for only where the plasmon lies under 5 eV.", "At 633 nm, by axis, ε is −4.4 + 19i at 3° from c, 3.9 + 12i nearly perpendicular to the bc plane and 5.5 + 12i along b. Depending on the polarisation, the reflectance runs from 40 to 58%, a contrast of 17 points by the unrounded values.", "The absorption of a small sphere of it in water has no strong, clear peak between 0.5 and 5 eV, but rises to 83 μm² per μm³ by 5 eV. The sphere's plasmon needs ε₁ near −3.5 and a small ε₂.", "From 0.31 eV to 4.84 eV, ε₁ is negative for one polarisation and positive for another, and that is the widest of several such stretches. But to count as hyperbolic it has to be larger in size than ε₂ in both, and no such range is 0.05 eV wide. Within that stretch it comes nearest at 0.44 eV, where ε is −43 + 73i at 35° from c and 16 + 45i at 49° from a.", "The remaining notes are on the crystal's structure and ground state.", "Another structure of this formula, one from Alexandria in space group Immm, lies 27 meV per atom below the crystal."]}, "run_times": {"this_property": ["r²SCAN single point with independent-particle optics (10 atoms, 288 k-points, 144-point k-mesh for the optics, 190 bands, k·p interpolation between the k-points): 63 s on 16 vCPUs (Intel Xeon)."]}}